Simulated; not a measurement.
{"formula": "GeO2", "space_group": "I-4m2", "property": "band gap", "method": {"name": "HSE06, without phonons or spin–orbit coupling, but for the values that name the coupling", "program": "dft"}, "structure": {"cell": {"a": 9.017, "c": 5.05}, "sites": [["Ge", "8g", 0.175, 0.175, 0], ["O", "8h", 0.1937, 0.6937, 0.25], ["O", "8i", 0.1967, 0, 0.1439]], "relaxed_in": "r²SCAN", "starting_structure": "a calculated one from the Alexandria database"}, "values": {"band_gap_eV": 5.74, "gap_type": "direct", "valence_top_at": "Γ", "conduction_bottom_at": "Γ", "least_direct_gap_eV": 5.74, "band_gap_with_spin_orbit_eV": 5.74}, "measured": ["Measured on GeO2 (rutile, P42/mnm): band gap 4.68 eV (10 K, optical absorption).", "Measured on GeO2 (rutile, P42/mnm): band gap 4.6 eV.", "Measured on GeO2 (amorphous): optical gap 5.6 eV (absorption edge, fused glass).", "Measured on GeO2 (amorphous): optical gap 5.63 eV."], "ground_state": {"method": "r²SCAN", "program": "dft", "energy_above_hull_meV_per_atom": 86, "band_gap_eV": 4.51, "magnetic_order": "none"}, "notes_on_the_results": {"notes": ["Spin–orbit coupling doesn't change the gap in r²SCAN on this structure, and so is taken not to change HSE06's.", "The remaining notes are on the crystal's structure and ground state.", "The crystal's relaxation began in space group I-4 with 12 atoms in the primitive cell, and ended within 0.03 Å of the higher symmetry of space group I-4m2.", "The crystal lies 86 meV per atom above another structure of this formula, one from the Materials Project in space group P4_2/mnm."], "on_the_method": {"known_error": "In our tests on crystals other than halides to which it gave 4 to 6 eV, HSE06 missed 14 measured band gaps by 0.4 eV on average, nearly always too narrow, and 28 edges of absorption by as much, either way."}}, "run_times": {"this_property": ["HSE06 single point with band energies (12 atoms, 24 k-points, bands at 1 k-point): 18 s on 16 vCPUs (AMD EPYC).", "r²SCAN+SOC single point with band energies (12 atoms, 45 k-points, with a search for the band edges over many further k-points): 30 s on 16 vCPUs (AMD EPYC).", "Together these used 13 vCPU-minutes.", "Of these, the runs added for a study of the band edges with spin–orbit coupling (methods run: r²SCAN+SOC) used 8.0 vCPU-minutes.", "A calculation may also rest on runs that weren't added for it."]}}